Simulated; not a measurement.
{"material": "amorphous B₀.₅Mg₀.₅O₀.₉₁N₀.₂₃ on 4H-SiC", "family": "amorphous insulators on GaN and silicon carbide", "design": {"channel": "4H-SiC", "host": "B", "guest": "Mg", "share": 0.5, "nitrogen": 0.2}, "what": "one cell of amorphous B₀.₅Mg₀.₅O₀.₉₁N₀.₂₃", "formula": "Mg32B32N14O59", "method": "Quenched from the melt with the learned potential PET-MAD, which also gave the vibrations, and relaxed with its cell in r²SCAN (our DFT code). The gap with vibrations is from one snapshot, so its difference from the gap at rest is noisy. A gap is at Γ. It passes over one filled level for every 20 anions, and up to as many empty ones that are spread over fewer than ten atoms. The optical permittivity is from r²SCAN in VASP.", "check_against_measurements": {"summary": "Barriers for holes were compared with 18 photoemission values from three groups, mostly of simple oxides on GaN. A change of insulator within one group's values was 0.63 eV off, against 1.03 eV for predicting no change, but among the metal oxides alone it was hardly better than predicting no change. Barriers for electrons failed the same check (1.6 eV off, no better than no change), and oxynitrides, the interface's own dipole and the other properties are unchecked.", "properties": {"barrier for holes": {"bar": "missed, with an error in a change of 0.63 eV, where 0.5 was allowed and predicting no change gives 1.03", "least_change_taken_as_resolved": "0.65 eV"}}, "failed": {"barrier for electrons": "an error in a change of 1.63 eV, against a bar of 0.50 and 1.60 for predicting no change"}}, "known_limit": "Against 12 measured cases on GaN and SiC, ten of this method's conduction edges were within about 0.8 eV, as often high as low. MgO's was about 3 eV too low, and that of an oxide of Al and Ti 1.5 eV too high. So a change in the barrier for electrons between insulators was no better than predicting none.", "caveats": ["By our own rule, a cell is partly crystallised if its cations' strongest Bragg peak is over half a perfect crystal's. Glassy ones have 0.15 to 0.4 of it, and some lie between.", "The hybrid's gaps of these glasses can miss those of real films by about 2 eV either way. Silica's is 9.9 eV against a measured 8.9 (Afanas'ev and Stesmans, 2000), and MgO's barriers on GaN are 2.3 eV for holes and 0.1 for electrons, against a measured 1.2 and 2.8 (Supardan and colleagues, 2019)."], "quench_ps": 14.7, "partly_crystallised": false, "density_g_cm3": 2.327, "optical_permittivity_zz": 2.521, "gap_ev": {"r2scan": 3.991, "hse06": 4.963, "dielectric_dependent_pbe0": 7.021, "dielectric_dependent_pbe0_with_vibrations": 6.792}, "cations": {"B": {"anions_around": 2.906, "median_bond_angstrom": 1.395}, "Mg": {"anions_around": 4.656, "median_bond_angstrom": 2.036}}, "largest_force_left_ev_angstrom": 0.052, "structure_from_learned_potential": {"lattice_angstrom": [[11.844, 0.0, 0.0], [0.0, 11.844, 0.0], [0.0, 0.0, 11.844]], "sites_fractional": [["O", 0.1141, 0.3564, 0.6271], ["B", 0.1911, 0.7344, 0.6231], ["O", 0.6923, 0.237, 0.6263], ["O", 0.2225, 0.4544, 0.4483], ["B", 0.4534, 0.4775, 0.7435], ["O", 0.9482, 0.5215, 0.633], ["B", 0.4725, 0.9416, 0.0593], ["B", 0.8111, 0.7756, 0.5292], ["Mg", 0.8123, 0.4228, 0.5928], ["O", 0.378, 0.2374, 0.7413], ["Mg", 0.7643, 0.7832, 0.3159], ["N", 0.8054, 0.0926, 0.7285], ["O", 0.7388, 0.9274, 0.2008], ["O", 0.8881, 0.1509, 0.952], ["Mg", 0.0021, 0.3989, 0.7383], ["O", 0.7422, 0.3776, 0.0111], ["B", 0.5991, 0.166, 0.6311], ["Mg", 0.7976, 0.0123, 0.9456], ["Mg", 0.7882, 0.3638, 0.3582], ["O", 0.3218, 0.6689, 0.4293], ["B", 0.4071, 0.6047, 0.4461], ["O", 0.5605, 0.5297, 0.1695], ["B", 0.6991, 0.0385, 0.7496], ["O", 0.3564, 0.9095, 0.4652], ["Mg", 0.6518, 0.6029, 0.4952], ["O", 0.7063, 0.5648, 0.6601], ["Mg", 0.449, 0.9973, 0.745], ["O", 0.4375, 0.0502, 0.0529], ["B", 0.1646, 0.746, 0.9836], ["O", 0.318, 0.5498, 0.2115], ["N", 0.8871, 0.2808, 0.682], ["N", 0.0329, 0.1848, 0.5527], ["B", 0.3787, 0.7786, 0.7208], ["Mg", 0.8628, 0.646, 0.6921], ["O", 0.6995, 0.4454, 0.8202], ["Mg", 0.6581, 0.8282, 0.7298], ["Mg", 0.9825, 0.6071, 0.9545], ["B", 0.3162, 0.8966, 0.9448], ["B", 0.3184, 0.9101, 0.5705], ["O", 0.7184, 0.5694, 0.9776], ["B", 0.0119, 0.0926, 0.4726], ["Mg", 0.7823, 0.227, 0.0814], ["O", 0.893, 0.4832, 0.2676], ["B", 0.7486, 0.6547, 0.8976], ["B", 0.3692, 0.084, 0.9613], ["Mg", 0.3665, 0.6934, 0.1218], ["O", 0.2158, 0.2187, 0.1857], ["O", 0.0873, 0.5183, 0.2098], ["O", 0.8887, 0.9283, 0.0611], ["O", 0.4701, 0.6146, 0.0151], ["N", 0.3393, 0.9984, 0.8799], ["B", 0.1277, 0.2639, 0.5576], ["O", 0.9427, 0.1922, 0.1385], ["O", 0.2919, 0.8138, 0.2215], ["O", 0.6995, 0.6551, 0.2307], ["Mg", 0.3277, 0.1596, 0.5919], ["O", 0.7665, 0.5004, 0.4534], ["B", 0.7193, 0.4554, 0.9353], ["Mg", 0.005, 0.9321, 0.348], ["B", 0.7935, 0.2026, 0.6816], ["B", 0.6469, 0.521, 0.7475], ["B", 0.9758, 0.5061, 0.1861], ["O", 0.699, 0.9515, 0.8285], ["Mg", 0.7701, 0.5125, 0.1375], ["O", 0.0312, 0.0982, 0.3611], ["O", 0.9648, 0.9906, 0.5064], ["O", 0.4856, 0.8304, 0.7192], ["O", 0.3558, 0.4744, 0.8017], ["Mg", 0.924, 0.9683, 0.6633], ["O", 0.612, 0.3279, 0.3748], ["O", 0.0986, 0.7785, 0.5596], ["O", 0.206, 0.387, 0.9812], ["B", 0.5001, 0.5175, 0.0628], ["Mg", 0.1965, 0.5663, 0.3321], ["O", 0.3137, 0.0073, 0.6382], ["N", 0.508, 0.2754, 0.2014], ["N", 0.1176, 0.9445, 0.2074], ["Mg", 0.3593, 0.3351, 0.8912], ["O", 0.6943, 0.0728, 0.0671], ["B", 0.6147, 0.2941, 0.266], ["O", 0.0691, 0.6197, 0.4389], ["Mg", 0.3933, 0.8003, 0.3518], ["O", 0.3585, 0.7075, 0.8061], ["O", 0.0398, 0.0092, 0.7704], ["N", 0.4737, 0.4046, 0.023], ["O", 0.7067, 0.7644, 0.4756], ["O", 0.0847, 0.4997, 0.8631], ["N", 0.2065, 0.8533, 0.9436], ["O", 0.5686, 0.9155, 0.114], ["O", 0.3754, 0.3431, 0.3835], ["Mg", 0.972, 0.159, 0.8031], ["O", 0.8121, 0.8077, 0.6439], ["Mg", 0.1875, 0.2209, 0.0271], ["N", 0.2869, 0.8098, 0.6427], ["B", 0.9687, 0.1467, 0.0371], ["B", 0.2057, 0.8809, 0.2142], ["Mg", 0.1914, 0.9594, 0.7866], ["O", 0.501, 0.7137, 0.2445], ["O", 0.0656, 0.2993, 0.8682], ["O", 0.4974, 0.213, 0.5824], ["B", 0.5865, 0.6438, 0.2171], ["O", 0.9035, 0.847, 0.2507], ["O", 0.5371, 0.5591, 0.7722], ["O", 0.3342, 0.1915, 0.9623], ["O", 0.6665, 0.7217, 0.8577], ["O", 0.073, 0.0963, 0.0207], ["Mg", 0.0587, 0.9198, 0.0362], ["B", 0.4532, 0.2894, 0.6752], ["O", 0.2302, 0.649, 0.0008], ["B", 0.4947, 0.3296, 0.1048], ["O", 0.8562, 0.6523, 0.857], ["Mg", 0.3482, 0.2282, 0.2675], ["O", 0.0514, 0.7445, 0.0033], ["B", 0.8514, 0.9034, 0.1655], ["B", 0.2722, 0.3508, 0.4453], ["B", 0.1166, 0.3941, 0.906], ["N", 0.4928, 0.3986, 0.6628], ["N", 0.5954, 0.0655, 0.6923], ["N", 0.2311, 0.2496, 0.4942], ["Mg", 0.086, 0.1267, 0.2149], ["B", 0.0263, 0.7157, 0.4917], ["Mg", 0.4418, 0.4674, 0.2862], ["N", 0.4993, 0.5443, 0.4444], ["B", 0.9333, 0.2569, 0.5673], ["N", 0.9085, 0.7371, 0.469], ["Mg", 0.2418, 0.5914, 0.8248], ["Mg", 0.2087, 0.5075, 0.0977], ["Mg", 0.1167, 0.5112, 0.5679], ["O", 0.72, 0.2926, 0.2194], ["B", 0.6646, 0.9815, 0.126], ["Mg", 0.9082, 0.5674, 0.4116], ["O", 0.8807, 0.3069, 0.4796], ["Mg", 0.5038, 0.6893, 0.8771], ["Mg", 0.5109, 0.373, 0.4928], ["O", 0.4078, 0.8532, 0.014], ["O", 0.9317, 0.5219, 0.0807], ["O", 0.1807, 0.6307, 0.67]]}, "structure_after_r2scan": {"lattice_angstrom": [[11.836, -0.236, 0.109], [-0.236, 11.639, -0.352], [0.109, -0.352, 11.743]], "sites_fractional": [["O", 0.1266, 0.3683, 0.6088], ["B", 0.2054, 0.7383, 0.632], ["O", 0.704, 0.2251, 0.6067], ["O", 0.2648, 0.4356, 0.4206], ["B", 0.4393, 0.4738, 0.7308], ["O", 0.915, 0.5198, 0.6417], ["B", 0.4441, 0.9645, 0.1019], ["B", 0.8424, 0.7605, 0.5257], ["Mg", 0.7815, 0.4024, 0.6237], ["O", 0.4213, 0.2338, 0.7649], ["Mg", 0.8217, 0.6982, 0.3208], ["N", 0.8208, 0.0827, 0.6973], ["O", 0.7225, 0.9236, 0.1908], ["O", 0.8885, 0.1394, 0.9455], ["Mg", 0.0061, 0.4092, 0.7197], ["O", 0.7366, 0.3455, 0.936], ["B", 0.608, 0.1552, 0.6258], ["Mg", 0.7938, 0.9966, 0.9536], ["Mg", 0.7855, 0.3622, 0.3538], ["O", 0.3456, 0.6763, 0.4624], ["B", 0.4251, 0.6054, 0.4524], ["O", 0.5369, 0.5322, 0.1704], ["B", 0.7139, 0.0324, 0.736], ["O", 0.3621, 0.9348, 0.4843], ["Mg", 0.6522, 0.6017, 0.4995], ["O", 0.684, 0.6295, 0.6722], ["Mg", 0.4475, 0.0623, 0.7682], ["O", 0.3808, 0.0632, 0.104], ["B", 0.1603, 0.753, 0.9948], ["O", 0.2996, 0.5506, 0.211], ["N", 0.8964, 0.2796, 0.6523], ["N", 0.0429, 0.1955, 0.5211], ["B", 0.3867, 0.7862, 0.7355], ["Mg", 0.8593, 0.6555, 0.7109], ["O", 0.6932, 0.4618, 0.7777], ["Mg", 0.663, 0.8086, 0.7334], ["Mg", 0.9658, 0.6048, 0.9715], ["B", 0.3155, 0.903, 0.9609], ["B", 0.3259, 0.9238, 0.5948], ["O", 0.7002, 0.5462, 0.9672], ["B", 0.0083, 0.0906, 0.4558], ["Mg", 0.7791, 0.2384, 0.0529], ["O", 0.8808, 0.5176, 0.2998], ["B", 0.7368, 0.6505, 0.9133], ["B", 0.3512, 0.0947, 0.9907], ["Mg", 0.3591, 0.701, 0.1365], ["O", 0.2045, 0.2358, 0.2034], ["O", 0.0647, 0.5121, 0.2029], ["O", 0.8837, 0.9229, 0.0651], ["O", 0.458, 0.6242, 0.0197], ["N", 0.3472, 0.0069, 0.9022], ["B", 0.1441, 0.2637, 0.5451], ["O", 0.936, 0.2201, 0.1281], ["O", 0.2858, 0.8232, 0.2477], ["O", 0.6863, 0.6481, 0.2348], ["Mg", 0.3554, 0.1131, 0.5248], ["O", 0.7203, 0.4556, 0.4862], ["B", 0.7092, 0.4419, 0.8964], ["Mg", 0.9889, 0.9205, 0.3387], ["B", 0.8094, 0.1902, 0.6522], ["B", 0.6308, 0.5513, 0.7375], ["B", 0.9498, 0.5176, 0.2013], ["O", 0.7182, 0.9485, 0.8148], ["Mg", 0.7311, 0.5078, 0.1349], ["O", 0.9693, 0.0929, 0.3473], ["O", 0.0047, 0.9827, 0.4986], ["O", 0.4986, 0.817, 0.7278], ["O", 0.339, 0.4693, 0.7891], ["Mg", 0.947, 0.9559, 0.6518], ["O", 0.6307, 0.2776, 0.3453], ["O", 0.1204, 0.7721, 0.5614], ["O", 0.191, 0.3884, 0.9765], ["B", 0.4872, 0.5252, 0.0592], ["Mg", 0.1768, 0.5272, 0.3235], ["O", 0.318, 0.0254, 0.6608], ["N", 0.5207, 0.2735, 0.1651], ["N", 0.1158, 0.9516, 0.2185], ["Mg", 0.3545, 0.3375, 0.8881], ["O", 0.6893, 0.0765, 0.0674], ["B", 0.6217, 0.2952, 0.2339], ["O", 0.0938, 0.5889, 0.4594], ["Mg", 0.3946, 0.8081, 0.371], ["O", 0.3521, 0.7248, 0.8249], ["O", 0.0512, 0.0121, 0.7678], ["N", 0.4711, 0.4118, 0.0047], ["O", 0.7407, 0.7414, 0.4714], ["O", 0.0756, 0.5066, 0.8696], ["N", 0.2029, 0.8619, 0.9562], ["O", 0.5391, 0.9669, 0.1615], ["O", 0.4004, 0.3041, 0.3628], ["Mg", 0.9697, 0.1557, 0.7925], ["O", 0.8446, 0.805, 0.64], ["Mg", 0.1762, 0.2361, 0.0453], ["N", 0.2973, 0.821, 0.6586], ["B", 0.964, 0.1527, 0.0347], ["B", 0.2015, 0.8887, 0.2339], ["Mg", 0.2, 0.9683, 0.7965], ["O", 0.4926, 0.7223, 0.2544], ["O", 0.0528, 0.3035, 0.848], ["O", 0.5063, 0.1974, 0.579], ["B", 0.5727, 0.6461, 0.2265], ["O", 0.8831, 0.8304, 0.2429], ["O", 0.5192, 0.5626, 0.7697], ["O", 0.3275, 0.2058, 0.9856], ["O", 0.6615, 0.7273, 0.8889], ["O", 0.0677, 0.101, 0.0321], ["Mg", 0.0533, 0.9228, 0.048], ["B", 0.4615, 0.2814, 0.6694], ["O", 0.2268, 0.659, 0.0111], ["B", 0.5002, 0.3339, 0.0769], ["O", 0.8464, 0.6545, 0.8762], ["Mg", 0.3612, 0.2063, 0.2196], ["O", 0.0472, 0.7445, 0.0154], ["B", 0.8323, 0.8922, 0.1643], ["B", 0.3023, 0.3233, 0.4289], ["B", 0.1044, 0.3965, 0.8989], ["N", 0.4779, 0.3959, 0.6423], ["N", 0.6052, 0.0634, 0.6956], ["N", 0.2536, 0.238, 0.4959], ["Mg", 0.0661, 0.1433, 0.2255], ["B", 0.0518, 0.6965, 0.4954], ["Mg", 0.4114, 0.4623, 0.2891], ["N", 0.5069, 0.5358, 0.4274], ["B", 0.9508, 0.276, 0.5379], ["N", 0.939, 0.7164, 0.4631], ["Mg", 0.2409, 0.5988, 0.8349], ["Mg", 0.1916, 0.5183, 0.092], ["Mg", 0.1997, 0.5075, 0.5617], ["O", 0.7202, 0.3455, 0.1842], ["B", 0.6536, 0.9949, 0.1382], ["Mg", 0.9301, 0.5185, 0.4699], ["O", 0.9169, 0.3428, 0.4541], ["Mg", 0.4972, 0.7023, 0.8859], ["Mg", 0.5505, 0.3662, 0.4737], ["O", 0.4009, 0.868, 0.0391], ["O", 0.8956, 0.5304, 0.1006], ["O", 0.1948, 0.6337, 0.6779]]}, "run_times": ["r²SCAN and HSE06 on the channel's crystal in our DFT code (8 atoms): 8 s on 16 vCPUs (Intel Xeon).", "melt, quench and vibrations of the glass with PET-MAD, 6 runs (137 atoms): 1,331 to 2,767 s each on 4 vCPUs (AMD EPYC, Intel Xeon).", "r²SCAN relaxation of the glass in our DFT code, 6 runs (137 atoms): 206 to 700 s each on 16 vCPUs (AMD EPYC, Intel Xeon).", "levels of the glass in our DFT code, once with HSE06 and twice with dielectric-dependent PBE0, 6 runs (137 atoms): 286 to 802 s each on 16 vCPUs (AMD EPYC, Intel Xeon).", "melt and quench of the insulator on the channel with PET-MAD, 10 runs (307 atoms): 1,260 to 2,042 s each on 16 vCPUs (AMD EPYC).", "r²SCAN relaxation of the stack in our DFT code, 10 runs (403 atoms): 172 to 356 s each on 16 vCPUs (AMD EPYC, Intel Xeon)."]}